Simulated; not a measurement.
{"formula": "ZrRu", "space_group": "Pm-3m", "property": "Bader charges", "method": {"name": "r²SCAN, with Bader's analysis of the density", "program": "our DFT code", "known_error": "In our tests on over 100 crystals, our DFT code's and VASP's mean charges of an element differed by 0.01 e in the median, and by about 0.3 e at most, in perchlorates, where our DFT code's match a calculation with all the electrons."}, "notes": ["A Bader charge is not an oxidation state: in a salt it's usually smaller, and in an alloy it also counts how the atoms share the space.", "Our own script averages the atoms' charges, and gives any maximum of the density on a bond between two like atoms of a non-metal or metalloid to those atoms.", "Electrons between the atoms, as in an electride, count as an atom's unless the density has a maximum there."], "structure": {"cell": {"a": 3.259}, "sites": [["Zr", "1a", 0, 0, 0], ["Ru", "1b", 0.5, 0.5, 0.5]], "relaxed_in": "r²SCAN", "starting_structure": "a measured one from the Crystallography Open Database"}, "values": {"mean_charges_e": {"Zr": 1.55, "Ru": -1.55}, "mean_basin_volumes_Å3": {"Zr": 13.0, "Ru": 21.6}}, "ground_state": {"method": "r²SCAN", "program": "our DFT code", "energy_above_hull_meV_per_atom": 0, "magnetic_order": "none"}, "run_times": {"this_property": ["Our DFT code, r²SCAN single point with Bader charges (2 atoms, 6,912 k-points): 2 s on 4 vCPUs (AMD EPYC)."]}}